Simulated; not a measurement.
{"formula": "NiRhIr4", "space_group": "P4/mmm", "property": "Mössbauer parameters", "of": {"nucleus": "193Ir"}, "method": {"name": "r²SCAN", "program": "dft", "known_error": "These runs use's own PAW data, which differ from the ground state's."}, "notes": ["Spin–orbit coupling is left out, which can move the gradients at and beside Ir. In our tests it moved some heavy elements' by next to nothing, and Bi's in Bi₂Se₃ by over half.", "The line was fitted to shifts from −2.26 to +0.26 mm/s, so one outside that range may be further off."], "caution": "Some of these results are doubtful; see the notes after them.", "values": {"sites": {"Ir1": {"isomer_shift_mm_per_s": 0.33, "quadrupole_splitting_mm_per_s": null}, "Ir2": {"isomer_shift_mm_per_s": 0.33, "quadrupole_splitting_mm_per_s": 0.67, "Vzz_1e21_V_per_m2": 4.32, "asymmetry": 0, "Vzz_axis": "along c"}}, "mean_isomer_shift_mm_per_s": 0.33}, "structure": {"cell": {"a": 2.701, "c": 11.131}, "sites": [["Ni", "1a", 0, 0, 0], ["Rh", "1d", 0.5, 0.5, 0.5], ["Ir", "2g", 0, 0, 0.3258], ["Ir", "2h", 0.5, 0.5, 0.157]], "relaxed_in": "r²SCAN", "starting_structure": "a calculated one from the Alexandria database"}, "ground_state": {"method": "r²SCAN", "program": "dft", "energy_above_hull_meV_per_atom": 30, "magnetic_order": "none"}, "notes_on_the_results": {"notes": ["The parameters are for atoms at rest. Velocities are for the γ ray of 73 keV. The splitting has the sign of eQVzz, for the ground level's tabulated quadrupole moment Q of +751 mb (Stone, IAEA, INDC(NDS)-0833, 2021). A site's number counts its element's sites in the structure's order.", "At Ir1 the calculation gives a quadrupole splitting of 0.00 mm/s, from Vzz = −0.015 along c and η = 0 (a coarser mesh of k-points changes it by 0.01 mm/s), with Vzz in 10²¹ V/m². The mesh changes the quadrupole splitting by more than its size, so it isn't given as a value.", "By Löwdin's projections in the DFT code, Ir1's d orbitals hold 7.84 electrons, and dxy + dx²−y² − (dxz + dyz)/2 − dz² is −0.01, with z along the axis of Vzz; Ir2's d orbitals hold 7.90 electrons, and dxy + dx²−y² − (dxz + dyz)/2 − dz² is −0.04, with z along the axis of Vzz. These counts move charge from anions to cations, so they compare only between sites with like neighbours, and to about 0.03 electron. A positive imbalance makes Vzz more positive, but uneven p orbitals, which aren't counted, often outweigh it.", "The isomer shift is against Ir metal, from the density at the nucleus by a straight line that is fitted to the measured shifts of 7 sites. So few sites make the known error itself unsure, and five of them are complex ions, which we calculated in salts of our own choice."]}, "run_times": {"this_property": ["r²SCAN single point with electric field gradients (6 atoms, 4,840 k-points): 25 s on 4 vCPUs (AMD EPYC).", "r²SCAN single point with electric field gradients on a coarser k-mesh as a check (6 atoms, 2,312 k-points): 45 s on 4 vCPUs (Intel Xeon).", "r²SCAN single point (6 atoms, 1,014 k-points): 19 s on 4 vCPUs (AMD EPYC).", "Together these used 5.9 vCPU-minutes."]}}